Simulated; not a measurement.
{"formula": "Ca3CuAl3Si2", "space_group": "P-62m", "property": "orbital make-up of the electronic states", "method": {"name": "r²SCAN, with Löwdin's projections of the states", "program": "our DFT code", "known_error": "In our tests on 61 crystals, our DFT code and VASP agreed within 0.05 eV on a centre and 1 point on a share nine times in ten, but another choice of orbitals often changes a share by 10 to 60% of itself, and typically moves a centre by 0.1 eV, or by 0.3 for an early metal's d and 0.7 for a metal's p."}, "notes": ["Our DFT code projects the states on free atoms' orbitals, made orthogonal by Löwdin's method, and our own script averages over energy, so counts and shares are approximate.", "A shell's centre is the mean energy of the middle 80% of its filled states, over all its element's atoms, and its marks are the means around their 10% and 90% points. Its count includes its share of the bonds, so a formally empty shell has one too.", "Energies are from the Fermi level, and states are counted down to −12 eV, or −17 for Al 3p and Si 3p. A shell may have gaps between its marks, so its centre is a mean and needn't be a level. Weight in a distant band can pull a mark far out, and the centre too.", "Densities of states are of both spins, and are converged to about 5%, except beside narrow peaks and in dips. Those at the Fermi level are averaged over about 0.1 eV, so beside a steep edge they take in its tail.", "The rest of the states lies in shells that aren't named, such as most elements' outer s, or in no orbital, as between the atoms. Most metals' empty p shells aren't projected on, so their neighbours' counts and shares take in part of that weight.", "The empty d shell of Ca is projected on for the shares, and not for the counts.", "The d shell of Ca is wide enough to take in part of the neighbours' states, so its weight at the Fermi level can be too high."], "structure": {"cell": {"a": 6.894, "c": 4.342}, "sites": [["Ca", "3f", 0.4201, 0, 0], ["Cu", "1a", 0, 0, 0], ["Al", "3g", 0.7632, 0, 0.5], ["Si", "2d", "1/3", "2/3", 0.5]], "relaxed_in": "r²SCAN", "starting_structure": "a calculated one from the Alexandria database"}, "values": {"filled_shells": {"Cu 3d": {"electrons_per_atom": 9.7, "centre_eV": -3.51, "lower_mark_eV": -4.0, "upper_mark_eV": -3.0}, "Al 3p": {"electrons_per_atom": 2.5, "centre_eV": -3.14, "lower_mark_eV": -7.5, "upper_mark_eV": -0.8}, "Si 3p": {"electrons_per_atom": 3.6, "centre_eV": -2.4, "lower_mark_eV": -5.1, "upper_mark_eV": -0.9}}, "states_at_the_fermi_level_per_eV_per_atom": 0.22, "mean_states_per_eV_per_atom_in_ranges_from_the_fermi_level": {"−1.5 to 0 eV": 0.41, "−0.3 to 0 eV": 0.15, "0 to 0.3 eV": 0.25, "0 to 1.5 eV": 0.34}, "shares_at_the_fermi_level_percent": {"Al 3p": 29, "Ca 3d": 22, "Si 3p": 19, "Cu 3d": 5, "the rest": 24}, "states_at_the_fermi_level_per_eV_per_atom_of_its_element": {"Ca 3d": 0.14, "Cu 3d": 0.11, "Al 3p": 0.19, "Si 3p": 0.19}}, "ground_state": {"method": "r²SCAN", "program": "our DFT code", "energy_above_hull_meV_per_atom": 15, "magnetic_order": "none"}, "notes_on_the_results": {"notes": ["Within 1.5 eV of the Fermi level the density of states, per eV and atom and averaged over about 0.1 eV, is highest (0.64) at −1.20 eV. Within 1.5 eV of the Fermi level it is lowest (0.13) at −0.25 eV."]}, "run_times": {"this_property": ["Our DFT code, r²SCAN single point with density of states, 2 runs (9 atoms, 288 k-points, 1,815-point k-mesh for the density of states): 40 to 57 s each on 4 vCPUs (AMD EPYC).", "Of these, the runs added for the analysis of the shells (methods run: r²SCAN) used 3.8 vCPU-minutes.", "Of these, the runs added for the analysis of the Fermi level (methods run: r²SCAN) used 2.7 vCPU-minutes.", "A calculation may also rest on runs that weren't added for it."]}}